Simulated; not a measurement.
{"formula": "TaO(AsO4)", "space_group": "P4/n", "property": "lattice thermal conductivity", "of": {"temperature_K": 300}, "method": {"name": "the phonons' Boltzmann equation with three-phonon, four-phonon and isotope scattering, and wave-like tunnelling between branches, on forces from r²SCAN", "program": "The DFT code, phono3py 4.13 and FourPhonon 1.3, with our own scripts for the force constants", "known_error": "In our test of r²SCAN near 300 K on 44 crystals that are bonded in three dimensions, it lay typically 13% above single crystals' measured values and 50% above polycrystals', and one in ten was off by a factor of 2."}, "notes": ["The conductivity is a mean over directions, for the perfect lattice as it is at 0 K, whether or not that survives to this temperature.", "The force constants were fitted to the forces in 100 randomly displaced supercells, with Born charges found by perturbation theory with r²SCAN.", "The strongest bonds set the cubic forces' share, which says little of a loosely held atom.", "The carriers' medians are weighted by the heat that each mode carries, and that of the free path needn't be the product of the other two. These medians follow whichever modes still carry the heat, so more scattering can raise them.", "Branches are counted from the lowest at each wavevector.", "The phonons' mesh has 539 wavevectors, and a listed mode's share of the heat is that of all its equivalent wavevectors together. The modes nearest Γ also stand for the longer waves that the mesh misses, so their shares, and those of the lowest frequencies, depend on the mesh.", "Tunnelling between branches is in the conductivity, and is left out of the shares of the heat and of the medians.", "The crystal is taken as perfectly ordered, and any mixing of its elements on one kind of site, as in a solid solution, would usually lower the conductivity, and greatly if their masses differ widely.", "An element's sites are numbered in the order in which the structure lists them.", "Wavevectors q are in the reciprocal axes of the conventional cell.", "The values leave out spin–orbit coupling.", "The remaining notes are on the crystal's structure and ground state.", "In a wide-gap oxide of Ti, V, Nb, Ta, Mo or W, the gap in r²SCAN is typically 0 to 15% below the measured edge of absorption, by our tests."], "caution": "The crystal's structure or ground state is in some doubt; see the notes after the results.", "values": {"conductivity_W_per_m_K": 10, "conductivity_by_axis_W_per_m_K": {"a": 11, "b": 11, "c": 9.4}, "isotopically_pure_conductivity_W_per_m_K": 10, "conductivity_in_100_nm_grains_W_per_m_K": 6.7, "frequency_below_which_heat_is_carried_in_100_nm_grains_cm-1": {"50%": 93, "90%": 306}, "percent_of_heat_by_the_lowest_three_branches_in_100_nm_grains": 52, "lattice_thermal_diffusivity_mm2_per_s": 4.3, "isochoric_heat_capacity_MJ_per_m3_K": 2.4, "heat_carriers": {"median_free_path_nm": 41, "median_speed_km_per_s": 2.7, "median_lifetime_ps": 13, "percent_of_heat_capacity_that_carries_half_the_heat": 1.7}, "frequency_below_which_heat_is_carried_cm-1": {"50%": 67, "90%": 246}, "percent_of_heat_by_frequency_cm-1": {"0 to 50": 35, "50 to 100": 35, "100 to 150": 13, "150 to 200": 4, "200 to 250": 3, "250 to 300": 3, "300 to 350": 2, "over 350": 5}, "percent_of_heat_by_branch": {"1": 25, "2": 27, "3": 16, "4": 7, "5": 5, "6": 3, "7 to 42": 18}, "modes_that_carry_the_most_heat": [{"branch": 2, "at": "q = (1/7, 0, 0)", "equivalent_wavevectors": 4, "frequency_cm-1": 22, "speed_km_per_s": 3.1, "lifetime_ps": 170, "percent_of_heat": 4.9}, {"branch": 1, "at": "q = (1/7, 0, 0)", "equivalent_wavevectors": 4, "frequency_cm-1": 21, "speed_km_per_s": 2.8, "lifetime_ps": 150, "percent_of_heat": 3.8}, {"branch": 1, "at": "q = (1/7, 0, 1/11)", "equivalent_wavevectors": 8, "frequency_cm-1": 30, "speed_km_per_s": 2.7, "lifetime_ps": 76, "percent_of_heat": 3.1}, {"branch": 2, "at": "q = (1/7, 1/7, 1/11)", "equivalent_wavevectors": 8, "frequency_cm-1": 47, "speed_km_per_s": 3.6, "lifetime_ps": 42, "percent_of_heat": 2.6}, {"branch": 3, "at": "q = (1/7, 0, 0)", "equivalent_wavevectors": 4, "frequency_cm-1": 39, "speed_km_per_s": 5.1, "lifetime_ps": 32, "percent_of_heat": 2.6}, {"branch": 2, "at": "q = (1/7, 1/7, 0)", "equivalent_wavevectors": 4, "frequency_cm-1": 42, "speed_km_per_s": 3.9, "lifetime_ps": 62, "percent_of_heat": 2.5}, {"branch": 2, "at": "q = (1/7, 0, 1/11)", "equivalent_wavevectors": 8, "frequency_cm-1": 39, "speed_km_per_s": 3.7, "lifetime_ps": 26, "percent_of_heat": 2.0}, {"branch": 1, "at": "q = (1/7, 1/7, 0)", "equivalent_wavevectors": 4, "frequency_cm-1": 31, "speed_km_per_s": 3.0, "lifetime_ps": 78, "percent_of_heat": 1.9}], "heat_capacity_weighted_anharmonic_linewidth_percent_of_frequency": 1.4, "cubic_forces_at_classical_thermal_displacements_percent_of_harmonic": 14, "four_phonon_percent_of_heat_carrying_phonons_scattering": 5, "tunnelling_percent_of_conductivity": 3}, "structure": {"origin_choice": 2, "cell": {"a": 6.61, "c": 3.969}, "sites": [["Ta", "2c", 0.25, 0.25, 0.2747], ["As", "2a", 0.25, 0.75, 0], ["O", "2c", 0.25, 0.25, 0.7348], ["O", "8g", 0.0458, 0.7004, 0.7638]], "relaxed_in": "r²SCAN", "starting_structure": "a calculated one from the Open Quantum Materials Database"}, "ground_state": {"method": "r²SCAN", "program": "dft", "energy_above_hull_meV_per_atom": 15, "magnetic_order": "none"}, "notes_on_the_results": {"notes": ["The conductivity would be 5% higher without four-phonon scattering, and 1% lower in the relaxation-time approximation.", "Our own correction for the longest sound waves, which phono3py's mesh samples poorly, gives 12% of the conductivity.", "The grains' walls are taken to scatter every phonon. The conductivity in grains includes 0.28 W/(m K) of tunnelling, which was calculated again with the walls' scattering added to the modes' widths.", "By the fitted force constants, the lowest optical mode at Γ is 79 cm⁻¹, moving the atoms mostly perpendicular to c, with 69% of its kinetic energy on Ta, 17% on As and 13% on O; and the lowest mode of the waves that double the cell, at Z, is 55 cm⁻¹, moving the atoms mostly perpendicular to c, with 46% of its kinetic energy on Ta, 29% on As and 25% on O (23% on O2). A mode can be low because its atoms are heavy, so these shares needn't show which atom is held most loosely.", "A separate calculation of its harmonic spectrum, by frozen waves, found no imaginary mode at its own wavevectors.", "The remaining notes are on the crystal's structure and ground state.", "The crystal lies 15 meV per atom above another structure of this formula, one from our own calculations in space group Cmc2_1."]}, "run_times": {"this_property": ["Drawing of randomly displaced supercells: 3 s on 4 vCPUs (Intel Xeon).", "r²SCAN single point, 54 runs: from 10 s (56 atoms, 4 k-points) to 43 s (70 atoms, 4 k-points) on 4 vCPUs, summing to 22 min.", "r²SCAN single point, 50 runs: from 4 s (70 atoms, 6 k-points) to 19 s (70 atoms, 10 k-points) on 16 vCPUs, summing to 6.5 min.", "r²SCAN DFPT permittivity and Born charges with their ground state (14 atoms, 48 k-points, further k-points of its own for the field's response): 26 s on 16 vCPUs (Intel Xeon).", "phono3py and FourPhonon, phonon Boltzmann transport with three-phonon scattering and randomly sampled four-phonon processes, after a fit of force constants to given forces (14 atoms, 539 three-phonon q-points): 4.2 min on 16 vCPUs (AMD EPYC).", "Together these used 4.5 vCPU-hours."]}}